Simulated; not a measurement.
{"formula": "EuOs4Sb12", "space_group": "Im-3", "property": "magnetic ground state among collinear orders", "method": {"name": "r²SCAN+rVV10", "program": "dft", "known_error": "On compounds whose moments are Eu's in our tests, it told rightly whether a magnet has a net moment or is an antiferromagnet in 40 of 65, gave a net moment to 25 of the 51 antiferromagnets, and gave moments to all 6 that have no magnetic order. Its competing phases and elements may have used any of our builds. Put on one zero, their energies agreed within 0.13 meV per atom in nine of ten, but about one magnetic run in fifty ended in another state."}, "notes": ["The moments are spins alone, and a site's is that within a sphere whose radius is about 0.4 of its atom's shortest bond.", "The values with spin–orbit coupling rest on a further run, with no atom moved and the spins started along c. All the others leave it out.", "The polarisation is averaged over about 0.1 eV.", "Eu's filled 4f levels lie too high, and can add states of one spin at the Fermi level, so the polarisation may be far too large.", "r²SCAN puts Eu's filled 4f levels too high, which narrows the gap of a compound of divalent Eu or closes it, and its volume can be 5% too small."], "caution": "Some of these results are doubtful; see the notes after them.", "values": {"magnetic_order": "ferromagnetic", "kind_of_order_is_decided_in_this_method": true, "net_moment_μB_per_formula_unit": 5.82, "magnetisation_T": 0.17, "site_moments_μB": {"Eu": 6.85, "Os": -0.13}, "spin_polarisation_at_fermi_level_percent": 37, "with_spin_orbit": {"sizes_of_spin_moments_μB": {"Eu": 6.82}, "net_spin_moment_μB_per_formula_unit": 6.07}, "without_it_on_the_same_k_points": {"sizes_of_spin_moments_μB": {"Eu": 6.85}, "net_spin_moment_μB_per_formula_unit": 5.6}, "list_of_orders": [{"order": "parallel spins", "energy_meV_per_magnetic_atom": 0}, {"order": "spins opposed in 1/4 of the Eu–Eu pairs at 8.09 Å", "energy_meV_per_magnetic_atom": 15.4}, {"order": "spins opposed in half of the Eu–Eu pairs at 8.09 Å", "energy_meV_per_magnetic_atom": 20}, {"order": "spins opposed in all of the Eu–Eu pairs at 8.09 Å", "energy_meV_per_magnetic_atom": 20}]}, "measured": ["The measured magnetic order is ferromagnetic, by magnetisation measurements, on a single crystal, at low temperature (Bauer et al., Journal of Physics: Condensed Matter, 2004).", "A real order can be non-collinear, or repeat over a longer distance than any of the few arrangements that are calculated.", "Measured: saturation moment per atom 0.353 μB (filled skutterudite, single crystal, printed per Eu)."], "structure": {"cell": {"a": 9.336}, "sites": [["Eu", "2a", 0, 0, 0], ["Os", "8c", 0.25, 0.25, 0.25], ["Sb", "24g", 0, 0.1567, 0.3409]], "relaxed_in": "r²SCAN+rVV10", "starting_structure": "a calculated one from the Materials Project"}, "ground_state": {"method": "r²SCAN+rVV10", "program": "dft", "energy_above_hull_meV_per_atom": 0}, "notes_on_the_results": {"notes": ["By their coarse meshes of k-points, the list's energies can be several meV off.", "This is the lowest state found from four collinear starts. The list's distances and energies, per Eu, are from rougher runs with fewer k-points, on the structure relaxed from parallel spins. With the two compared states relaxed and with the full k-points, the best other state of short period (spins opposed in all of the pairs at 8.09 Å) lies 19.3 meV per Eu higher. An order that turns over less often, as with two layers up and two down, or unevenly, as with one spin in four, lies closer to parallel spins, at +15.4 meV per Eu in the rougher runs, but isn't counted as the best other state.", "The ground state's Fermi level lies about 0.8 eV below a gap of about 0.5 eV, with 2 holes between them for every 17 atoms.", "r²SCAN+rVV10 can choose the wrong magnetic order in a metal."]}}